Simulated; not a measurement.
{"film": "amorphous Si₂N₂O", "guest": "La", "charge": "+1", "method": "Plane-wave PAW DFT in our DFT code, at Γ, in fixed periodic cells with one added atom of the guest. Many starts were proposed by a learned potential, and r²SCAN found every structure here, with a cutoff of 330 eV, coarse grids and a held total spin. Energies are single points at those structures, with a free spin and the program's search for lower electronic states, in r²SCAN, r²SCAN+rVV10 and PBEsol at 570 eV, and in HSE06 and DD-PBE0 at 510 eV. (The cutoffs are smooth, and the program's warnings quote their upper ends, 10% higher.) Another method may prefer another site, spin or path than r²SCAN's. DD-PBE0 is PBE0 with 1/ε∞ of exact exchange, here 0.3. A full shell with a wide gap was tested for a magnetic state only in r²SCAN. There is no spin–orbit coupling, and no thermal or zero-point term. A cell's highest filled and lowest empty Kohn–Sham levels are given where they lie at the guest, shifted for its images, which can put them outside the gap.", "cells": "The film is modelled by 6 periodic cells, with no surface, which were chosen from 32 for a low energy, a wide gap and few dangling bonds. First the learned potential PET-MAD-S 1.6 quenched 1 from the melt at a median rate of about 60 K/ps, with springs to keep hot anions from pairing; learned NEP potentials quenched 5 from the melt at a median rate of about 4 K/ps and a chosen density, with springs against gas molecules, and the learned PET-MAD-S 1.6 annealed those. r²SCAN, in an earlier build of our DFT code, then aged each by keeping whichever of over 100 local disturbances lowered it, and r²SCAN+rVV10 relaxed it to zero stress. This record uses 3 of them.", "check_against_measurements": "This film and charge haven't been checked. In the method's main check, which it missed, singly charged ions' barriers in SiO₂ and As₂Se₃ were about a quarter too low. Six looser comparisons were from 56% too low to 31% too high, and four disputed or doubtful measurements were missed by factors of 2 to 9.", "known_errors": "Cells' barriers scatter by a median 21% of their mean. A missed chain leaves a barrier too high, and a missed site too low. Searched twice as hard from another seed, 11 barriers under 2.8 eV moved by a mean of 7% (37% at worst). Higher ones are usually too high: 11 moved by a mean of 12% (39% at worst), mostly downwards. The RPA, at r²SCAN's structures, differed from 113 full shells' barriers by a mean of 4%, and VASP's r²SCAN from 14 barriers by 1%. In cells four times as large, 9 barriers at charge +1 moved by a mean of 1.4%, and 3 other saddles weren't found again. Real films have rarer and deeper traps, and other defects, than a few small cells do.", "film_alone": {"atoms_in_a_cell": {"N": 44, "O": 22, "Si": 44}, "density_g_per_cm3": 2.84, "r²SCAN_permittivity_at_Γ_as_a_median_of_three_cells": {"static": 6.3, "optical": 3.3}, "gap_at_Γ_eV": {"r²SCAN": 3.74, "r²SCAN+rVV10": 3.68, "PBEsol": 3.19, "HSE06": 4.68, "DD-PBE0": 5.89}, "flaws_summed_over_these_cells": {"O with 3 bonds": 1, "Si with 5 bonds": 1, "N with 4 bonds": 1, "N with 2 bonds": 1}}, "definitions": "A cell's barrier is the highest top on the lowest chain of hops found that takes the guest from its lowest site to a site at least 10 Å away, and counts from the lowest site. The search, in r²SCAN, pulled the guest from the low sites in many directions, ran elastic bands between some of them, converged the saddles that mattered, and relaxed to both sides of each. The other methods were run only at the first site and r²SCAN's one or two highest tops, so they can miss their own highest. It's that atom's own barrier, with no field and no other defect. The charge is the whole cell's, and the barrier has no correction for its images. The film's strain energy is that of its atoms as they stand, with the guest taken away, over the untouched film. Its lasting change compares the last site with the first, each emptied and relaxed. Two of the film's atoms count as bonded up to 0.33 Å over their covalent radii's sum, unless both are Si, Ge, B or P and they share two or more N, O or C neighbours. A bond is listed as broken or made only if their distance also changes by over 0.5 Å, and a metal's contacts with metals, Si or Ge aren't listed.", "this_charge's_mean_energy_over_the_stablest_at_mid-gap_eV": {"r²SCAN": 0.0, "HSE06": 0.0}, "methods_spread_percent_of_r²SCAN's": 10, "methods_agree_on_the_cells'_order": true, "by_cell": {"cell 1": {"search": "10 paths that a learned potential proposed, 339 pulls (77 of them drawing together atoms of the film that had lost a bond) and 13 bands met 83 sites and 31 converged saddles, in 11,616 force calls, of which the last 7,475 gained little or nothing.", "r²SCAN": {"lowest_site": {"film's_bonds_changed": {"broken": {"Si–O": 2}, "made": {"Si–Si": 1}}, "neighbours_Å": "O 2.18, O 2.19, O 2.70, O 2.73, N 2.75, N 2.92, O 2.93, N 3.10", "cell's_moment_μB": 0, "film's_strain_energy_eV": 7.8}, "highest_top": {"distance_from_the_lowest_site_Å": 4.3, "film's_bonds_changed_since_then": {"broken": {"Si–N": 1, "Si–Si": 1}, "made": {"Si–O": 2}}, "neighbours_Å": "N 2.30, O 2.34, N 2.34, Si 2.73, N 2.79, N 2.97, O 3.13", "guest's_Bader_charge_e": 1.82, "cell's_moment_μB": 0.0, "guest's_Hirshfeld_moment_μB": 0.04, "highest_filled_level": {"over_the_film's_valence_edge_eV": 0.41, "share_on_the_guest": 0.13}, "lowest_empty_level": {"over_the_film's_valence_edge_eV": 2.1, "share_on_the_guest": 0.24}, "film's_strain_energy_eV": 6.41, "atoms_within_3.6_Å_of_the_guest_xyz": "N -2.22 -0.50 0.33; O -0.36 -0.23 2.30; N 1.99 0.69 -1.02; Si -1.28 0.97 -2.21; N 1.22 -2.25 1.10; Si 1.10 -1.07 2.41; Si -1.90 -0.91 1.93; N 0.00 2.15 -2.05; Si 3.00 0.18 0.35; Si 1.48 2.38 -1.15; O 1.47 2.72 0.49; N 2.44 -0.16 1.96; Si 1.55 -0.37 -2.70; Si -3.25 0.76 0.00; O 1.70 -1.92 -2.14; N -2.56 1.81 -1.28; N -1.44 -2.54 1.93"}, "hops": [{"top_eV": 3.39, "neighbours_at_the_top_Å": "O 2.35, O 2.61, O 2.67, O 2.80, O 2.93, N 2.94, N 2.99, N 3.27", "next_site_eV": 0.76, "neighbours_there_Å": "O 2.17, O 2.70, N 2.79, O 2.80, O 2.84, N 2.94, N 3.08", "guest_moves_Å": 0.1, "film's_largest_move_Å": 2.1}, {"top_eV": 3.76, "top_is": "the highest point of a pull or a band, as no saddle converged", "neighbours_there_Å": "O 2.44, O 2.51, O 2.64, N 2.65, N 2.66, N 2.69, N 2.71, N 2.90", "guest_moves_Å": 2.8, "film's_largest_move_Å": 1.0, "lesser_sites_passed": 3}, {"neighbours_at_the_top_Å": "N 2.30, O 2.34, N 2.34, Si 2.73, N 2.79, N 2.97, O 3.13", "next_site_eV": 2.29, "neighbours_there_Å": "N 2.29, O 2.66, Si 2.72, O 2.77, N 2.80, N 2.82, O 2.89, O 3.06, N 3.10, O 3.12", "guest_moves_Å": 4.3, "film's_largest_move_Å": 0.9}, {"top_eV": 3.8, "neighbours_at_the_top_Å": "N 2.29, O 2.32, O 2.38, N 2.55, O 2.79, O 2.80, O 2.92, N 3.13", "next_site_eV": 3.59, "neighbours_there_Å": "O 2.32, O 2.35, N 2.37, N 2.56, O 2.74, O 2.78, O 2.79, N 3.20, N 3.28", "guest_moves_Å": 2.1, "film's_largest_move_Å": 1.0, "lesser_sites_passed": 1}, {"top_eV": 4.92, "neighbours_at_the_top_Å": "O 2.20, N 2.42, O 2.45, N 2.55, N 2.64, Si 2.74, N 2.76, O 2.84", "next_site_eV": 0.68, "neighbours_there_Å": "N 2.37, O 2.41, O 2.52, N 2.88, N 2.90, O 2.90, N 2.92, N 3.02, N 3.24", "guest_moves_Å": 4.6, "film's_largest_move_Å": 0.4}, {"top_eV": 2.87, "neighbours_at_the_top_Å": "O 2.31, O 2.46, O 2.55, N 2.73, O 2.98, O 3.03, O 3.07, N 3.10", "neighbours_there_Å": "O 2.41, N 2.52, O 2.58, O 2.63, O 2.86, N 3.13, O 3.14, N 3.26, N 3.29", "guest_moves_Å": 4.2, "film's_largest_move_Å": 0.4}], "film's_bonds_changed_at_the_end": {"broken": {"Si–N": 2, "Si–Si": 1}, "made": {"Si–O": 2, "Si–Si": 1}}, "lasting_change_in_the_film_eV": 0.0}}, "cell 2": {"search": "14 paths that a learned potential proposed, 329 pulls (94 of them drawing together atoms of the film that had lost a bond) and 7 bands met 112 sites and 44 converged saddles, in 12,706 force calls, of which the last 7,369 gained little or nothing.", "r²SCAN": {"lowest_site": {"film's_bonds_changed": {"broken": {"Si–N": 1, "Si–O": 3}, "made": {"Si–N": 1, "Si–Si": 1}}, "neighbours_Å": "O 2.19, O 2.33, N 2.41, N 2.78, O 2.86, N 2.94, N 3.17, N 3.21, O 3.25", "cell's_moment_μB": 0, "film's_strain_energy_eV": 6.3}, "highest_top": {"distance_from_the_lowest_site_Å": 5.4, "film's_bonds_changed_since_then": {"broken": {"Si–N": 4, "Si–Si": 1}, "made": {"Si–N": 2, "Si–O": 3}}, "neighbours_Å": "N 2.25, N 2.33, N 2.41, N 2.61, N 2.78, N 3.13", "guest's_Bader_charge_e": 1.98, "cell's_moment_μB": 0, "lowest_empty_level": {"over_the_film's_valence_edge_eV": 2.86, "share_on_the_guest": 0.07}, "film's_strain_energy_eV": 10.12}, "hops": [{"top_eV": 4.37, "neighbours_at_the_top_Å": "O 2.21, O 2.26, N 2.59, N 2.74, O 2.82, N 2.94, N 3.20, N 3.23", "next_site_eV": 3.01, "neighbours_there_Å": "O 2.16, O 2.25, N 2.63, O 2.68, N 2.86, N 3.05, N 3.37", "guest_moves_Å": 0.2, "film's_largest_move_Å": 1.6}, {"top_eV": 4.5, "neighbours_at_the_top_Å": "O 2.12, O 2.22, N 2.71, N 2.84, N 2.92, N 3.34", "next_site_eV": 2.04, "neighbours_there_Å": "O 2.21, O 2.39, N 2.53, N 2.62, N 2.94, N 3.12, O 3.17", "guest_moves_Å": 0.8, "film's_largest_move_Å": 1.7, "lesser_sites_passed": 2}, {"top_eV": 5.48, "neighbours_at_the_top_Å": "N 2.32, O 2.39, O 2.45, N 2.52, N 2.75, O 2.85, O 3.16", "next_site_eV": 4.95, "guest_moves_Å": 3.5, "film's_largest_move_Å": 1.2, "lesser_sites_passed": 1}, {"neighbours_at_the_top_Å": "N 2.25, N 2.33, N 2.41, N 2.61, N 2.78, N 3.13", "next_site_eV": 4.74, "neighbours_there_Å": "N 2.24, N 2.40, N 2.65, O 2.70, N 2.76, N 2.80, O 2.81, O 3.02", "guest_moves_Å": 4.0, "film's_largest_move_Å": 2.5}, {"top_eV": 5.71, "neighbours_at_the_top_Å": "N 2.29, O 2.48, N 2.50, O 2.60, O 2.69, N 2.79, Si 2.81, O 2.92", "next_site_eV": 4.68, "neighbours_there_Å": "O 2.36, N 2.40, O 2.52, N 2.54, O 2.59, O 2.77, Si 2.80", "guest_moves_Å": 1.4, "film's_largest_move_Å": 2.5}, {"top_eV": 5.29, "neighbours_at_the_top_Å": "N 2.27, O 2.43, O 2.55, O 2.57, Si 2.62, N 2.65, N 3.08, O 3.14, O 3.16", "next_site_eV": 2.09, "neighbours_there_Å": "O 2.35, O 2.38, N 2.52, N 2.60, N 2.98, N 3.02, O 3.06", "guest_moves_Å": 6.2, "film's_largest_move_Å": 1.3, "lesser_sites_passed": 2}], "film's_bonds_changed_at_the_end": {"broken": {"Si–N": 3, "Si–Si": 1}, "made": {"Si–N": 2, "Si–O": 3}}, "lasting_change_in_the_film_eV": 1.84}}, "cell 3": {"search": "5 paths that a learned potential proposed, 300 pulls (101 of them drawing together atoms of the film that had lost a bond) and 5 bands met 153 sites and 39 converged saddles, in 12,589 force calls, of which the last 7,279 gained little or nothing.", "r²SCAN": {"lowest_site": {"film's_bonds_changed": {"broken": {"Si–N": 6, "Si–O": 2}, "made": {"Si–N": 5, "Si–O": 1, "Si–Si": 1}}, "neighbours_Å": "O 2.18, N 2.25, O 2.45, O 2.53, N 2.73, O 2.77, N 2.90", "cell's_moment_μB": 0, "highest_filled_level": {"over_the_film's_valence_edge_eV": -1.45, "share_on_the_guest": 0.02}, "lowest_empty_level": {"over_the_film's_valence_edge_eV": 2.55, "share_on_the_guest": 0.41}, "film's_strain_energy_eV": 5.35, "atoms_within_3.6_Å_of_the_guest_xyz": "O 0.05 -1.43 -1.65; N -1.44 -1.46 0.92; O -1.79 1.20 -1.15; O 2.21 -1.19 -0.23; N 1.26 2.36 0.55; O 0.39 -0.66 2.66; Si 1.22 -2.34 -1.08; N -1.78 1.92 1.24; Si -0.25 2.66 1.62; N 0.70 -3.12 0.37; Si -2.93 1.42 0.04; Si -0.92 -3.03 0.92; Si -2.77 -0.93 1.76; N 0.18 2.75 -2.24; Si -1.44 2.68 -1.86"}, "highest_top": {"distance_from_the_lowest_site_Å": 5.2, "film's_bonds_changed_since_then": {"broken": {"Si–N": 3, "Si–Si": 1}, "made": {"Si–N": 3, "Si–O": 1, "Si–Si": 1}}, "neighbours_Å": "O 2.14, N 2.44, N 2.44, N 2.46, N 2.57, Si 2.67, N 2.91, N 3.05", "cell's_moment_μB": 0, "highest_filled_level": {"over_the_film's_valence_edge_eV": -0.94, "share_on_the_guest": 0.0}, "film's_strain_energy_eV": 8.64, "atoms_within_3.6_Å_of_the_guest_xyz": "O 1.61 1.20 -0.75; N 1.21 -1.79 -1.13; N -1.10 -2.09 0.65; N -1.16 0.61 2.09; N -2.54 0.36 0.16; Si -2.08 -0.71 1.50; Si -1.99 1.79 1.08; N -0.57 1.41 -2.48; Si 2.63 1.18 0.67; Si 1.18 1.60 -2.31; N 1.88 1.15 2.12; N -1.27 2.85 -0.13; Si -0.02 -3.10 -0.45; N 3.27 -0.43 0.44; Si 1.10 -1.37 -2.91; Si 2.87 -1.80 -0.51; O -0.25 -1.14 3.39"}, "hops": [{"neighbours_at_the_top_Å": "O 1.99, O 2.27, N 2.40, N 2.52, N 2.84, N 3.01", "neighbours_there_Å": "O 2.05, O 2.33, N 2.44, N 2.56, N 2.85, O 3.02", "guest_moves_Å": 2.3, "film's_largest_move_Å": 1.1}, {"top_is": "the highest point of a pull or a band, as no saddle converged", "neighbours_at_the_top_Å": "O 2.07, O 2.32, O 2.44, N 2.48, N 2.60, N 2.78, N 2.93", "neighbours_there_Å": "O 2.17, O 2.30, N 2.48, N 2.56, O 2.60, N 2.67, N 2.89, N 2.98", "guest_moves_Å": 1.7, "film's_largest_move_Å": 1.6, "lesser_sites_passed": 1}, {"neighbours_at_the_top_Å": "O 2.26, N 2.40, O 2.43, N 2.52, O 2.62, N 2.63, N 2.81, N 2.81, O 3.03", "neighbours_there_Å": "O 2.26, N 2.37, O 2.48, N 2.53, N 2.65, O 2.67, N 2.76, N 2.88", "guest_moves_Å": 0.2, "film's_largest_move_Å": 1.4}, {"neighbours_at_the_top_Å": "O 2.14, N 2.44, N 2.44, N 2.46, N 2.57, Si 2.67, N 2.91, N 3.05", "neighbours_there_Å": "N 2.27, O 2.52, N 2.58, N 2.71, N 2.74, O 2.79, N 2.99, O 3.09", "guest_moves_Å": 7.8, "film's_largest_move_Å": 1.0, "lesser_sites_passed": 2}], "film's_bonds_changed_at_the_end": {"broken": {"Si–N": 2, "Si–Si": 1}, "made": {"Si–N": 2, "Si–O": 1}}, "lasting_change_in_the_film_eV": -2.98}}}, "doubts": ["Some of these results are doubtful; see the notes after them."], "notes_on_the_results": {"doubts": ["At the lowest site in cell 2, the guest binds to or undoes a flaw of the cell's own (O with 3 bonds, Si with 5 bonds), which may hold some of the charge, and may be rarer in a real film.", "In cell 2 the guest leaves the film damaged, so a lower way probably exists, which may be a collective one.", "At the lowest site in cell 3, the guest binds to or undoes a flaw of the cell's own (N with 2 bonds, N with 4 bonds), which may hold some of the charge, and may be rarer in a real film."]}, "run_times": ["further relaxations at one charge, in r²SCAN at the searches' cutoff, in our DFT code, 3 runs (111 atoms): 929 to 1,292 s each on 8 vCPUs (AMD EPYC).", "a stretch of the search for hops, in r²SCAN at the searches' cutoff, in our DFT code, 5 runs (111 atoms): 5 to 7,296 s each on 8 vCPUs (AMD EPYC, Intel Xeon).", "searches for saddles and their ends with a learned potential, and not DFT, 6 runs (111 atoms): 111 to 398 s each on one shared H100.", "saddles from proposed paths, in r²SCAN at the searches' cutoff, in our DFT code, 3 runs (111 atoms): 1,738 to 4,240 s each on 8 vCPUs (AMD EPYC).", "a stretch of the search for hops, in r²SCAN at the searches' cutoff, in our DFT code, 6 runs (111 atoms): 5,615 to 7,740 s each on 16 vCPUs (Intel Xeon, Intel Xeon 6975P-C).", "bands that could complete a lower chain, in r²SCAN at the searches' cutoff, in our DFT code, 2 runs (111 atoms): 27 to 37 s each on one H100.", "single points in r²SCAN, with the search for lower states, in our DFT code, 11 runs (110 to 111 atoms): 90 to 1,579 s each on 8 vCPUs (AMD EPYC, Intel Xeon).", "single points in r²SCAN, then r²SCAN+rVV10, then PBEsol, with the search for lower states, in our DFT code, 6 runs (111 atoms): 89 to 531 s each on 8 vCPUs (AMD EPYC, Intel Xeon).", "single points in HSE06, then DD-PBE0, with the search for lower states, in our DFT code, 4 runs (111 atoms): 26 to 45 s each on one H100.", "relaxations of the film with the guest taken out, in r²SCAN at the searches' cutoff, in our DFT code, 3 runs (110 atoms): 670 to 933 s each on 4 vCPUs (Intel Xeon).", "single points in HSE06, then DD-PBE0, with the search for lower states, in our DFT code, 2 runs (111 atoms): 372 to 528 s each on 16 vCPUs (AMD EPYC, Intel Xeon)."]}